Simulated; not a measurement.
{"formula": "Y3Cu4Al2", "space_group": "C2/m", "property": "relaxed structure and formation energy", "method": {"name": "r²SCAN", "program": "dft", "known_error": "On alloys and other crystals with few anions or none in our tests, it missed measured formation enthalpies by 0.05 eV per atom and volumes by 1.5% on average. Its competing phases and elements may have used any of our builds. Put on one zero, their energies agreed within 0.13 meV per atom in nine of ten, but about one magnetic run in fifty ended in another state."}, "notes": ["A learned potential took the relaxation's first steps, and DFT finished it. No distortion of lower symmetry was looked for, except any that an order of spins or orbitals brings, so the crystal may be unstable against one.", "The hull is built from a list of measured and predicted phases of these elements, in the same method. Most of those were relaxed by a learned potential and then loosely by DFT, which in a few left the potential's cell as it was.", "In our tests the cohesive energies of 22 transition metals missed by 0.4 eV per atom on average, and a compound carries its elements' errors in proportion.", "The states at the Fermi level are averaged over about 0.1 eV.", "A label such as Y1 counts that element's sites, in the structure's order.", "The formation energy is relative to hcp Y (ferromagnetic in r²SCAN, unlike the real metal; the moments lower that metal by about 40 meV per Y atom), fcc Cu and fcc Al.", "Our list of phases has no other structure of this formula, so none was compared."], "values": {"formation_energy_eV_per_atom": -0.366, "energy_above_hull_meV_per_atom": 38, "cohesive_energy_eV_per_atom": 4.27, "band_gap_eV": 0.0, "states_at_fermi_level_per_eV_per_atom": 0.64, "unenhanced_sommerfeld_coefficient_mJ_per_K2_per_mol_of_atoms": 1.5, "density_g_per_cm3": 5.57, "volume_Å3_per_atom": 19.03, "magnetic_order": "none", "dimensions_of_bonding": 3, "is_polar": false, "nearest_neighbours_Å": {"Cu–Al": 2.49, "Y–Cu": 2.81}, "neighbours": {"Y1": "8 Cu (4 at 3.11, 2 at 3.16 and 2 at 3.19 Å), 4 Al at 3.38 Å and 2 Y at 3.68 Å", "Y2": "7 Cu at 2.81 to 3.04 Å, 4 Al (3 at 3.09 and 1 at 3.11 Å) and 2 Y at 3.38 and 3.68 Å [1 more Cu at 3.46 Å]", "Cu1": "3 Al (2 at 2.49 and 1 at 2.62 Å), 1 Cu at 2.63 Å and 5 Y (2 at 3.01, 2 at 3.04 and 1 at 3.19 Å)", "Cu2": "1 Al at 2.53 Å, 2 Cu at 2.55 Å and 6 Y at 2.81 to 3.16 Å", "Al": "4 Cu (2 at 2.49, 1 at 2.53 and 1 at 2.62 Å), 6 Y (3 at 3.09, 1 at 3.11 and 2 at 3.38 Å) and 2 Al at 3.35 Å"}, "lowest_mixture_of_other_formulas": [{"formula": "YCuAl", "space_group": "P-62m", "share_of_atoms": 0.667, "formation_energy_eV_per_atom": -0.483, "structure_is_from": "the Materials Project"}, {"formula": "YCu2", "space_group": "Imma", "share_of_atoms": 0.333, "formation_energy_eV_per_atom": -0.244, "structure_is_from": "the Materials Project"}], "energy_above_that_mixture_meV_per_atom": 38}, "structure": {"cell": {"a": 10.638, "b": 4.277, "c": 8.201, "beta": 113.36}, "sites": [["Y", "2a", 0, 0, 0], ["Y", "4i", 0.3637, 0, 0.303], ["Cu", "4i", 0.0848, 0, 0.4189], ["Cu", "4i", 0.2722, 0, 0.9311], ["Al", "4i", 0.3347, 0, 0.6637]], "relaxed_in": "r²SCAN", "before_relaxation": {"source": "a calculated one from the Alexandria database", "space_group": "C2/m", "cell": {"a": 10.636, "b": 4.314, "c": 8.269, "beta": 113.26}, "sites": [["Y", "2a", 0, 0, 0], ["Y", "4i", 0.3625, 0, 0.3052], ["Cu", "4i", 0.0855, 0, 0.4183], ["Cu", "4i", 0.2742, 0, 0.9328], ["Al", "4i", 0.3383, 0, 0.6684]]}}, "notes_on_the_results": {"notes": ["The relaxed crystal is itself among the listed phases, one from Alexandria.", "No lower state came from starting with parallel spins."]}, "run_times": {"relaxation_and_ground_state": ["The learned potential PET-MAD, first guess at the structure, which DFT may not use (9 atoms): 13 s on 4 vCPUs (AMD EPYC).", "r²SCAN single point, 2 runs (9 atoms): 10 s (72 k-points, spin-polarised) and 13 s (192 k-points, light settings) on 4 vCPUs (AMD EPYC).", "r²SCAN single point, 3 runs (9 atoms): from 8 s (192 k-points, spin-polarised, light settings) to 11 s (525 k-points) on 16 vCPUs (AMD EPYC), summing to 29 s.", "r²SCAN relaxation, 2 runs (9 atoms): 11 s (240 k-points, 5 steps) and 15 s (525 k-points, 4 steps) on 16 vCPUs (AMD EPYC).", "r²SCAN single point with band energies (9 atoms, 288 k-points, bands at 386 k-points): 13 s on 16 vCPUs (AMD EPYC).", "Together these used 21 vCPU-minutes."]}}